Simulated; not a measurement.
{"formula": "C12H14B2F8N2", "space_group": "P2_1/c", "property": "relaxed structure and formation energy", "method": {"name": "r²SCAN+rVV10", "program": "dft", "known_error": "On molecular and organic crystals with hydrogen in our tests, none with a Hubbard U, it put 14 formation energies 0.1 eV per atom below their measured enthalpies, and made volumes 5% too small, on average. Its competing phases and elements may have used any of our builds. Put on one zero, their energies agreed within 0.13 meV per atom in nine of ten, but about one magnetic run in fifty ended in another state."}, "notes": ["The hull is built from a list of measured and predicted phases of these elements, in the same method. Most of those were relaxed by a learned potential and then loosely by DFT, which in a few left the potential's cell as it was.", "The formation energy leaves out zero-point energy, which matters with so much hydrogen.", "The cohesive energy is relative to free atoms, and not to free molecules.", "An organic compound can lie far above the hull and still keep, since its bonds change only over high barriers.", "The groups are judged by their atoms' distances, and leave out bonds to metals.", "A label such as C1 counts that element's sites, in the structure's order.", "The formation energy is relative to graphite, H₂ molecules, α-rhombohedral B, N₂ molecules and F₂ molecules.", "Our list of phases has no other structure of this formula, so none was compared.", "In a crystal of molecules, the gap in r²SCAN+rVV10 was typically 35 to 45% narrower than by G₀W₀ in our tests."], "caution": "Some of these results are doubtful; see the notes after them.", "structure": {"cell": {"a": 5.371, "b": 8.797, "c": 14.545, "beta": 103.29}, "sites": [["C", "4e", 0.0641, 0.2224, 0.0064], ["C", "4e", 0.1487, 0.5979, 0.1136], ["C", "4e", 0.2006, 0.2401, 0.8653], ["C", "4e", 0.2406, 0.1103, 0.0393], ["C", "4e", 0.3791, 0.1279, 0.8949], ["C", "4e", 0.4044, 0.0601, 0.9836], ["H", "4e", 0.0664, 0.7361, 0.9527], ["H", "4e", 0.0599, 0.5043, 0.1427], ["H", "4e", 0.1736, 0.2953, 0.7973], ["H", "4e", 0.2308, 0.5609, 0.0558], ["H", "4e", 0.2974, 0.6461, 0.1699], ["H", "4e", 0.246, 0.0657, 0.109], ["H", "4e", 0.4935, 0.0939, 0.8463], ["B", "4e", 0.3473, 0.6577, 0.8223], ["N", "4e", 0.0459, 0.2853, 0.9209], ["F", "4e", 0.2091, 0.7923, 0.8246], ["F", "4e", 0.2141, 0.5629, 0.7494], ["F", "4e", 0.3765, 0.5832, 0.9095], ["F", "4e", 0.4132, 0.1913, 0.6952]], "relaxed_in": "r²SCAN+rVV10", "before_relaxation": {"source": "a measured one from the Crystallography Open Database", "space_group": "P2_1/c", "cell": {"a": 5.668, "b": 8.748, "c": 14.873, "beta": 95.45}, "sites": [["C", "4e", 0.0842, 0.2207, 0.0118], ["C", "4e", 0.158, 0.6493, 0.1102], ["C", "4e", 0.1617, 0.1753, 0.8629], ["C", "4e", 0.2645, 0.1258, 0.0438], ["C", "4e", 0.3426, 0.078, 0.8917], ["C", "4e", 0.4007, 0.0513, 0.9837], ["H", "4e", 0.0075, 0.7294, 0.9467], ["H", "4e", 0.0909, 0.5621, 0.1404], ["H", "4e", 0.1261, 0.1937, 0.8002], ["H", "4e", 0.2391, 0.6127, 0.059], ["H", "4e", 0.2715, 0.7027, 0.153], ["H", "4e", 0.2972, 0.1106, 0.1069], ["H", "4e", 0.4295, 0.0282, 0.8486], ["B", "4e", 0.3499, 0.6004, 0.8242], ["N", "4e", 0.0341, 0.2448, 0.9227], ["F", "4e", 0.2194, 0.7349, 0.8228], ["F", "4e", 0.2538, 0.5069, 0.7548], ["F", "4e", 0.3362, 0.5297, 0.9065], ["F", "4e", 0.4172, 0.132, 0.689]]}}, "values": {"formation_energy_eV_per_atom": -0.9, "energy_above_hull_meV_per_atom": 156, "cohesive_energy_eV_per_atom": 4.97, "band_gap_eV": 3.29, "gap_is_direct": true, "least_direct_gap_eV": 3.29, "density_g_per_cm3": 1.79, "volume_Å3_per_atom": 8.8, "magnetic_order": "none", "covalent_groups_of_non_metals_per_formula_unit": {"C12H14N2": 1, "BF4": 2}, "dimensions_of_bonding": 0, "is_polar": false, "nearest_neighbours_Å": {"C–H": 1.08, "C–N": 1.34, "C–C": 1.38, "B–F": 1.4}, "neighbours": {"C1 and C3": "1 H at 1.08 Å, 1 N at 1.34 to 1.35 Å and 1 C at 1.38 Å (N–C–C 120 to 121°)", "C2": "3 H (1 at 1.08 and 2 at 1.09 Å) and 1 N at 1.47 Å", "C4 and C5": "1 H at 1.08 Å and 2 C at 1.38 to 1.40 Å (C–C–C 120 to 121°)", "C6": "3 C (2 at 1.40 and 1 at 1.48 Å)", "H1, H2, H3, H4, H5, H6 and H7": "1 C at 1.08 to 1.09 Å", "B": "4 F (3 at 1.40 and 1 at 1.41 Å)", "N": "3 C (1 at 1.34, 1 at 1.35 and 1 at 1.47 Å)", "F1, F2, F3 and F4": "1 B at 1.40 to 1.41 Å"}, "lowest_mixture_of_other_formulas": [{"formula": "NH4BF4", "space_group": "Pnma", "share_of_atoms": 0.526, "formation_energy_eV_per_atom": -1.911, "structure_is_from": "the Materials Project"}, {"formula": "C", "share_of_atoms": 0.276}, {"formula": "CH4", "space_group": "I-43m", "share_of_atoms": 0.197, "formation_energy_eV_per_atom": -0.258, "structure_is_from": "the Materials Project"}], "energy_above_that_mixture_meV_per_atom": 156}, "measured": ["The calculation began from the structure of COD 4512488 (Haynes et al., ACS applied materials & interfaces, 2015, doi:10.1021/am507244q)."], "notes_on_the_results": {"notes": ["DFT reaches this structure both by itself and after a learned potential has taken the relaxation's first steps. No distortion of lower symmetry was looked for, except any that an order of spins or orbitals brings, so the crystal may be unstable against one.", "The crystal's relaxation moved far from the starting structure.", "Its volume ends 9% smaller than in the measured structure from which it began. The calculation leaves out thermal and zero-point expansion.", "The strongest bonds, judged by their lengths, form separate C₁₂H₁₄N₂ and BF₄ groups, and the shortest contact between those is H–F at 2.23 Å. Between atoms other than H it is C–F at 2.84 Å.", "No moments survive from a start with parallel spins.", "The band gap is direct, at the zone-boundary point k = (0.5, 0, 0). Here k is in the reciprocal axes of the conventional cell."]}, "run_times": {"relaxation_and_ground_state": ["The learned potential PET-MAD, first guess at the structure, which DFT may not use (76 atoms): 31 s on 4 vCPUs (Intel Xeon).", "r²SCAN+rVV10 single point, 2 runs (76 atoms, 16 k-points, spin-polarised): 14 to 30 s each on 16 vCPUs (Intel Xeon).", "r²SCAN+rVV10 relaxation, 6 runs (76 atoms): from 8 s (12 k-points, 2 steps) to 43 s (16 k-points, 15 steps) on 16 vCPUs (Intel Xeon), summing to 2.4 min.", "r²SCAN+rVV10 single point with band energies, 2 runs (76 atoms, 16 k-points): 16 s (bands at 27 k-points) and 23 s (bands at 68 k-points) on 16 vCPUs.", "Together these used 63 vCPU-minutes."]}}